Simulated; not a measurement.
{"formula": "Pd9PtAu2", "space_group": "P4/mmm", "property": "Mössbauer parameters", "of": {"nucleus": "197Au"}, "method": {"name": "r²SCAN", "program": "dft", "known_error": "Those of linear gold(I) were 11 to 38% too small, and those of square-planar gold(III) up to 1.9 mm/s off, most of all where the measured one is near zero. These runs use the DFT code's usual PAW data, as the ground state did."}, "notes": ["The hyperfine field rests on the calculated magnetic order, leaves out its orbital and dipolar parts, which can be as large, and isn't given as a value. It has hardly been tested at this nucleus, and may be several times off.", "Spin–orbit coupling is left out, which can move the gradients at and beside Pt and Au. In our tests it moved some heavy elements' by next to nothing, and Bi's in Bi₂Se₃ by over half.", "The gradients are those of the magnetic state, whose order, uneven filling of the orbitals or slight distortion can give a site a gradient or an asymmetry that the structure's symmetry forbids.", "The remaining notes are on the crystal's structure and ground state.", "The magnetic orders were compared without spin–orbit coupling, which is strong on Pt, and can change which is lowest."], "caution": "The crystal's structure or ground state is in some doubt; see the notes after the results.", "values": {"sites": {"Au": {"isomer_shift_mm_per_s": null, "quadrupole_splitting_mm_per_s": 0.12, "Vzz_1e21_V_per_m2": 1.16, "asymmetry": 0, "Vzz_axis": "along c", "contact_hyperfine_field_T": null}}}, "structure": {"cell": {"a": 3.948, "c": 11.845}, "sites": [["Pd", "1a", 0, 0, 0], ["Pd", "2e", 0, 0.5, 0.5], ["Pd", "2g", 0, 0, 0.3317], ["Pd", "4i", 0, 0.5, 0.1629], ["Pt", "1c", 0.5, 0.5, 0], ["Au", "2h", 0.5, 0.5, 0.3316]], "relaxed_in": "r²SCAN", "starting_structure": "a calculated one from the Alexandria database"}, "ground_state": {"method": "r²SCAN", "program": "dft", "energy_above_hull_meV_per_atom": 6, "magnetic_order": "ferromagnetic"}, "notes_on_the_results": {"notes": ["The parameters are for atoms at rest. Velocities are for the γ ray of 77.3 keV. The splitting has the sign of eQVzz, for the ground level's tabulated quadrupole moment Q of +547 mb (Stone, IAEA, INDC(NDS)-0833, 2021).", "At Au the isomer shift comes out as +1.14 mm/s.", "At Au, a coarser mesh of k-points changes the quadrupole splitting by 0.01 mm/s.", "At Au the calculation gives a contact hyperfine field of −15.1 T, counted as positive along the crystal's net spin moment.", "By Löwdin's projections in the DFT code, Au's d orbitals hold 9.71 electrons, and dxy + dx²−y² − (dxz + dyz)/2 − dz² is +0.01, with z along the axis of Vzz. These counts move charge from anions to cations, so they compare only between sites with like neighbours, and to about 0.03 electron. A positive imbalance makes Vzz more positive, but uneven p orbitals, which aren't counted, often outweigh it.", "The isomer shift is against a source in Pt, from the density at the nucleus by a straight line that is fitted to the measured shifts of 12 sites. It misses those by nearly a fifth of their range, so the shift isn't given as a value.", "The remaining notes are on the crystal's structure and ground state.", "DFT often gives a metal weak moments that the real one lacks, so this one's may not be real."]}, "run_times": {"this_property": ["r²SCAN single point with electric field gradients (12 atoms, 1,014 k-points, spin-polarised): 51 s on 16 vCPUs (Intel Xeon).", "r²SCAN single point with electric field gradients on a coarser k-mesh as a check (12 atoms, 486 k-points, spin-polarised): 2.6 min on 4 vCPUs (Intel Xeon).", "r²SCAN single point (12 atoms, 486 k-points, spin-polarised): 50 s on 16 vCPUs (AMD EPYC).", "Together these used 38 vCPU-minutes."]}}